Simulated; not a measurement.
{"series": "an adatom's exchange into the top layer, as the crystal changes (dopant: Mg; its sublattice: cation sites; face: (11-20); cover: none)", "what_changes": "the crystal", "about": "These values are gathered from the members' own records, and the series may have further members that aren't given here. A pair of members is compared in the methods that have both. The methods disagree on it if two put it in opposite orders, each by more than any stated margin, and it's otherwise too close to tell if one is within that margin. Signs are counted likewise. A percentage is null where the mean size is within the margin. Agreement between methods doesn't show that they're right.", "quantities": [{"quantity": "the barrier from the lowest earlier minimum on the surface to the saddle, in eV", "methods_and_checks": ["Plane-wave PAW DFT on slabs in the DFT code, with no zero-point terms. A learned potential proposed the structures, r²SCAN+rVV10 converged them, and any other method is a single point on those. This sort of step hasn't been checked against measurements. Where 17 of our saddles' energies from the gas were set against experiments, mostly for small molecules on silicon and metals, r²SCAN+rVV10 was off by 0.38 eV on average (70% of their mean size), and too low in 16. On the same structures the error was 0.30 eV (55%) in rev-vdW-DF2, 0.28 eV (51%) in RPBE. RPBE has no dispersion term, so can put a state that dispersion binds, as it does a large adsorbed molecule, far too high. The methods' agreement is therefore also counted without it."], "members": [{"member": "AlN", "r²SCAN+rVV10": 1.54, "HSE06-D3(BJ)": 1.69, "rev-vdW-DF2": 1.58, "RPBE": 1.46, "ωB97M-V": 1.74}, {"member": "GaN", "r²SCAN+rVV10": 0.64, "HSE06-D3(BJ)": 0.71, "rev-vdW-DF2": 0.66, "RPBE": 0.56, "ωB97M-V": 0.67}, {"member": "InN", "r²SCAN+rVV10": 0.44, "HSE06-D3(BJ)": 0.6, "rev-vdW-DF2": 0.38, "RPBE": 0.38}], "agreement": {"margin": 0.03, "all methods but RPBE": {"on_each_member's_sign": {"agree": 3, "disagree": 0}, "on_each_pair's_order": {"agree": 3, "disagree": 0}}, "all methods": {"on_each_member's_sign": {"agree": 3, "disagree": 0}, "on_each_pair's_order": {"agree": 3, "disagree": 0}}, "HSE06-D3(BJ) against r²SCAN+rVV10": {"on_each_member's_sign": {"agree": 3, "disagree": 0}, "on_each_pair's_order": {"agree": 3, "disagree": 0}, "mean_difference": 0.127, "mean_absolute_difference_as_percent_of_the_mean_size": 14.5, "mean_absolute_difference_in_changes_between_members_as_percent_of_their_mean_size": 8.2}, "rev-vdW-DF2 against r²SCAN+rVV10": {"on_each_member's_sign": {"agree": 3, "disagree": 0}, "on_each_pair's_order": {"agree": 3, "disagree": 0}, "mean_difference": 0.0, "mean_absolute_difference_as_percent_of_the_mean_size": 4.6, "mean_absolute_difference_in_changes_between_members_as_percent_of_their_mean_size": 9.1}, "ωB97M-V against r²SCAN+rVV10": {"on_each_member's_sign": {"agree": 2, "disagree": 0}, "on_each_pair's_order": {"agree": 1, "disagree": 0}, "mean_difference": 0.115, "mean_absolute_difference_as_percent_of_the_mean_size": 10.6, "mean_absolute_difference_in_changes_between_members_as_percent_of_their_mean_size": 18.9}, "RPBE against r²SCAN+rVV10": {"on_each_member's_sign": {"agree": 3, "disagree": 0}, "on_each_pair's_order": {"agree": 3, "disagree": 0}, "mean_difference": -0.0733, "mean_absolute_difference_as_percent_of_the_mean_size": 8.4, "mean_absolute_difference_in_changes_between_members_as_percent_of_their_mean_size": 1.8}}}, {"quantity": "the largest rise on the whole way from the reactants to the products, any desorption included, in eV", "methods_and_checks": ["Plane-wave PAW DFT on slabs in the DFT code, with no zero-point terms. A learned potential proposed the structures, r²SCAN+rVV10 converged them, and any other method is a single point on those. This sort of step hasn't been checked against measurements. Where 17 of our saddles' energies from the gas were set against experiments, mostly for small molecules on silicon and metals, r²SCAN+rVV10 was off by 0.38 eV on average (70% of their mean size), and too low in 16. On the same structures the error was 0.30 eV (55%) in rev-vdW-DF2, 0.28 eV (51%) in RPBE. RPBE has no dispersion term, so can put a state that dispersion binds, as it does a large adsorbed molecule, far too high. The methods' agreement is therefore also counted without it."], "members": [{"member": "AlN", "r²SCAN+rVV10": 1.54, "HSE06-D3(BJ)": 1.69, "rev-vdW-DF2": 1.58, "RPBE": 1.46, "ωB97M-V": 1.74}, {"member": "GaN", "r²SCAN+rVV10": 0.64, "HSE06-D3(BJ)": 0.71, "rev-vdW-DF2": 0.66, "RPBE": 0.56, "ωB97M-V": 0.67}, {"member": "InN", "r²SCAN+rVV10": 0.44, "HSE06-D3(BJ)": 0.6, "rev-vdW-DF2": 0.38, "RPBE": 0.38}], "agreement": {"margin": 0.03, "all methods but RPBE": {"on_each_member's_sign": {"agree": 3, "disagree": 0}, "on_each_pair's_order": {"agree": 3, "disagree": 0}}, "all methods": {"on_each_member's_sign": {"agree": 3, "disagree": 0}, "on_each_pair's_order": {"agree": 3, "disagree": 0}}, "HSE06-D3(BJ) against r²SCAN+rVV10": {"on_each_member's_sign": {"agree": 3, "disagree": 0}, "on_each_pair's_order": {"agree": 3, "disagree": 0}, "mean_difference": 0.127, "mean_absolute_difference_as_percent_of_the_mean_size": 14.5, "mean_absolute_difference_in_changes_between_members_as_percent_of_their_mean_size": 8.2}, "rev-vdW-DF2 against r²SCAN+rVV10": {"on_each_member's_sign": {"agree": 3, "disagree": 0}, "on_each_pair's_order": {"agree": 3, "disagree": 0}, "mean_difference": 0.0, "mean_absolute_difference_as_percent_of_the_mean_size": 4.6, "mean_absolute_difference_in_changes_between_members_as_percent_of_their_mean_size": 9.1}, "ωB97M-V against r²SCAN+rVV10": {"on_each_member's_sign": {"agree": 2, "disagree": 0}, "on_each_pair's_order": {"agree": 1, "disagree": 0}, "mean_difference": 0.115, "mean_absolute_difference_as_percent_of_the_mean_size": 10.6, "mean_absolute_difference_in_changes_between_members_as_percent_of_their_mean_size": 18.9}, "RPBE against r²SCAN+rVV10": {"on_each_member's_sign": {"agree": 3, "disagree": 0}, "on_each_pair's_order": {"agree": 3, "disagree": 0}, "mean_difference": -0.0733, "mean_absolute_difference_as_percent_of_the_mean_size": 8.4, "mean_absolute_difference_in_changes_between_members_as_percent_of_their_mean_size": 1.8}}}, {"quantity": "the reaction energy, in eV", "methods_and_checks": ["Plane-wave PAW DFT on slabs in the DFT code, with no zero-point terms. A learned potential proposed the structures, r²SCAN+rVV10 converged them, and any other method is a single point on those. This sort of step hasn't been checked against measurements. Where 17 of our saddles' energies from the gas were set against experiments, mostly for small molecules on silicon and metals, r²SCAN+rVV10 was off by 0.38 eV on average (70% of their mean size), and too low in 16. On the same structures the error was 0.30 eV (55%) in rev-vdW-DF2, 0.28 eV (51%) in RPBE. RPBE has no dispersion term, so can put a state that dispersion binds, as it does a large adsorbed molecule, far too high. The methods' agreement is therefore also counted without it."], "members": [{"member": "AlN", "r²SCAN+rVV10": 0.6, "HSE06-D3(BJ)": 0.64, "rev-vdW-DF2": 0.57, "RPBE": 0.52, "ωB97M-V": 0.54}, {"member": "GaN", "r²SCAN+rVV10": -0.78, "HSE06-D3(BJ)": -0.74, "rev-vdW-DF2": -0.8, "RPBE": -0.86, "ωB97M-V": -0.83}, {"member": "InN", "r²SCAN+rVV10": -1.17, "HSE06-D3(BJ)": -1.18, "rev-vdW-DF2": -1.19, "RPBE": -1.28}], "agreement": {"margin": 0.03, "all methods but RPBE": {"on_each_member's_sign": {"agree": 3, "disagree": 0}, "on_each_pair's_order": {"agree": 3, "disagree": 0}}, "all methods": {"on_each_member's_sign": {"agree": 3, "disagree": 0}, "on_each_pair's_order": {"agree": 3, "disagree": 0}}, "HSE06-D3(BJ) against r²SCAN+rVV10": {"on_each_member's_sign": {"agree": 3, "disagree": 0}, "on_each_pair's_order": {"agree": 3, "disagree": 0}, "mean_difference": 0.0233, "mean_absolute_difference_as_percent_of_the_mean_size": 3.5, "mean_absolute_difference_in_changes_between_members_as_percent_of_their_mean_size": 2.8}, "rev-vdW-DF2 against r²SCAN+rVV10": {"on_each_member's_sign": {"agree": 3, "disagree": 0}, "on_each_pair's_order": {"agree": 3, "disagree": 0}, "mean_difference": -0.0233, "mean_absolute_difference_as_percent_of_the_mean_size": 2.7, "mean_absolute_difference_in_changes_between_members_as_percent_of_their_mean_size": 0.6}, "ωB97M-V against r²SCAN+rVV10": {"on_each_member's_sign": {"agree": 2, "disagree": 0}, "on_each_pair's_order": {"agree": 1, "disagree": 0}, "mean_difference": -0.055, "mean_absolute_difference_as_percent_of_the_mean_size": 8.0, "mean_absolute_difference_in_changes_between_members_as_percent_of_their_mean_size": 0.7}, "RPBE against r²SCAN+rVV10": {"on_each_member's_sign": {"agree": 3, "disagree": 0}, "on_each_pair's_order": {"agree": 3, "disagree": 0}, "mean_difference": -0.09, "mean_absolute_difference_as_percent_of_the_mean_size": 10.6, "mean_absolute_difference_in_changes_between_members_as_percent_of_their_mean_size": 1.7}}}]}